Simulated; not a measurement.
{"formula": "Ca2BiSb", "space_group": "R3m", "property": "Bader charges", "method": {"name": "r²SCAN+rVV10, with Bader's analysis of the density", "program": "our DFT code", "known_error": "In our tests on over 100 crystals, our DFT code's and VASP's mean charges of an element differed by 0.01 e in the median, and by about 0.3 e at most, in perchlorates, where our DFT code's match a calculation with all the electrons."}, "notes": ["A Bader charge is not an oxidation state: in a salt it's usually smaller, and in an alloy it also counts how the atoms share the space.", "Our own script averages the atoms' charges, and gives any maximum of the density on a bond between two like atoms of a non-metal or metalloid to those atoms.", "Electrons between the atoms, as in an electride, count as an atom's unless the density has a maximum there.", "The values leave out spin–orbit coupling."], "caution": "The crystal's structure or ground state is in some doubt; see the notes after the results.", "structure": {"cell": {"a": 4.905, "c": 19.277}, "sites": [["Ca", "3a", 0, 0, 0], ["Ca", "3a", 0, 0, 0.1811], ["Bi", "3a", 0, 0, 0.4274], ["Sb", "3a", 0, 0, 0.5858]], "relaxed_in": "r²SCAN+rVV10", "starting_structure": "a calculated one from the Alexandria database"}, "values": {"mean_charges_e": {"Ca": 1.39, "Bi": -1.26, "Sb": -1.51}, "mean_basin_volumes_Å3": {"Ca": 15.8, "Bi": 52.4, "Sb": 49.9}}, "ground_state": {"method": "r²SCAN+rVV10", "program": "our DFT code", "energy_above_hull_meV_per_atom": 82, "magnetic_order": "none"}, "notes_on_the_results": {"notes": ["The remaining notes are on the crystal's structure and ground state.", "The ground state's bands, in r²SCAN+rVV10, touch or overlap only slightly, and that functional can close a real gap.", "Spin–orbit coupling takes the ground state's density of states at the Fermi level from 0.09 to 0.12 per eV per atom."]}, "run_times": {"this_property": ["Our DFT code, r²SCAN+rVV10 single point with Bader charges (4 atoms, 1,568 k-points): 16 s on 4 vCPUs (AMD EPYC)."]}}